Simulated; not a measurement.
{"formula": "ScRuP", "space_group": "P-62m", "property": "Seebeck coefficient against doping and temperature", "of": {"carriers": "holes"}, "method": {"name": "Boltzmann equation at a constant relaxation time, on HSE06's bands with spin–orbit coupling, as our own script fitted them to its levels and r²SCAN's", "program": "The DFT code and BoltzTraP2 26.3.1", "known_error": "In our tests on five undoped semimetals at 300 K, it had the wrong sign in two, and missed the measured coefficients by 8 to 79 μV/K, while it gave another, Fe₂VAl, a false gap of about 1 eV. In later tests with the DFT code on ScAs and WSi₂, whose bands overlap by over 1 eV, it had the right signs, and missed their small coefficients by up to 7 μV/K. Our only test on a doped crystal whose bands overlap by over 0.1 eV in r²SCAN was Cu₃SbSe₄, which is really a semiconductor, and there it missed measured coefficients by up to 370 μV/K."}, "notes": ["Each mass is that of one parabolic band with as many holes and the same conductivity or Seebeck coefficient. Those are of the holes alone, and count the undoped crystal's own among them. The Seebeck mass is null where no such band was found.", "While one sign of carrier conducts, the coefficient depends on how the relaxation time changes with energy, and not on its length. The second set of values has scattering in proportion to the density of states, which in doped crystals missed measurements by more, nearly always falling short, and sometimes had the wrong sign. Among undoped semimetals it had the measured sign in CoSi, NbP, NbAs, TaAs and ScAs, but on r²SCAN's bands not in Fe₂VAl.", "Doping only moves the Fermi level in the static crystal's bands, which is crude at 10²¹ per cm³. Phonon drag and polarons are left out, and whether the crystal can be so doped or so heated isn't calculated."], "caution": "Some of these results are doubtful; see the notes after them.", "structure": {"cell": {"a": 6.54, "c": 3.618}, "sites": [["Sc", "3f", 0.41, 0, 0], ["Ru", "3g", 0.7569, 0, 0.5], ["P", "1a", 0, 0, 0], ["P", "2d", "1/3", "2/3", 0.5]], "relaxed_in": "r²SCAN", "starting_structure": "a calculated one from the Materials Project"}, "values": {"net_doping_per_cm3": [1e+18, 1e+19, 1e+20, 1e+21], "seebeck_coefficient_microvolt_per_K": {"300 K": [-2, -2, -2, -3], "600 K": [-4, -4, -4, -5], "900 K": [-4, -4, -4, -5]}, "seebeck_coefficient_with_scattering_by_density_of_states_microvolt_per_K": {"300 K": [2, 2, 2, 5], "600 K": [7, 7, 7, 9], "900 K": [10, 10, 10, 10]}, "seebeck_coefficient_by_axis_microvolt_per_K": {"a": {"300 K": [-12, -12, -12, -11], "600 K": [-20, -20, -20, -19], "900 K": [-24, -24, -24, -21]}, "c": {"300 K": [-1, -1, -2, -2], "600 K": [-2, -2, -3, -3], "900 K": [-2, -2, -3, -4]}}, "conductivity_over_relaxation_time_1e18_per_ohm_m_s": {"300 K": [380, 380, 380, 370], "600 K": [380, 380, 380, 370], "900 K": [380, 380, 380, 370]}, "conductivity_over_relaxation_time_by_axis_1e18_per_ohm_m_s": {"a": {"300 K": [40, 40, 39, 36], "600 K": [40, 40, 39, 36], "900 K": [40, 40, 40, 37]}, "c": {"300 K": [1100, 1100, 1100, 1100], "600 K": [1100, 1100, 1100, 1000], "900 K": [1100, 1100, 1100, 1000]}}, "undoped_seebeck_coefficient_microvolt_per_K": {"300 K": -2, "600 K": -4, "900 K": -4}, "undoped_seebeck_coefficient_with_scattering_by_density_of_states_microvolt_per_K": {"300 K": 2, "600 K": 7, "900 K": 10}, "undoped_seebeck_coefficient_by_axis_microvolt_per_K": {"a": {"300 K": -12, "600 K": -20, "900 K": -24}, "c": {"300 K": -1, "600 K": -2, "900 K": -2}}, "undoped_conductivity_over_relaxation_time_1e18_per_ohm_m_s": {"300 K": 380, "600 K": 380, "900 K": 380}, "undoped_conductivity_over_relaxation_time_by_axis_1e18_per_ohm_m_s": {"a": {"300 K": 40, "600 K": 40, "900 K": 40}, "c": {"300 K": 1100, "600 K": 1100, "900 K": 1100}}, "undoped_carriers_of_each_sign_per_cm3": {"300 K": 7.1e+21, "600 K": 7.1e+21, "900 K": 7.1e+21}, "fermi_level_below_the_valence_band_top_eV": {"300 K": [1.07, 1.07, 1.07, 1.13], "600 K": [1.07, 1.07, 1.08, 1.13], "900 K": [1.07, 1.07, 1.08, 1.14]}, "conductivity_mass_in_electron_masses": {"300 K": [1.3, 1.3, 1.3, 1.5], "600 K": [1.3, 1.3, 1.3, 1.5], "900 K": [1.3, 1.3, 1.3, 1.5]}, "seebeck_mass_in_electron_masses": {"300 K": [null, null, null, null], "600 K": [null, null, null, null], "900 K": [null, null, null, null]}, "overlap_of_these_bands_eV": 1.92}, "ground_state": {"method": "r²SCAN", "program": "dft", "energy_above_hull_meV_per_atom": 0, "magnetic_order": "none"}, "notes_on_the_results": {"notes": ["The bands are r²SCAN's, corrected by a fit to HSE06's own levels at 51 k-points. Near the edges the fit misses a point that is left out of it by about 12 meV, on average.", "The bands have an overlap of 1.92 eV, against an overlap of 1.41 eV in r²SCAN with spin–orbit coupling. A narrow gap or an overlap can change much with the method, and these results with it.", "Within 0.3 eV of their top, the valence bands have maxima at a point near k = (0, 0, 0.19) (2 valleys). Here k is in the reciprocal axes of the conventional cell. Near the conduction band's bottom the fit misses one of HSE06's own levels by 37 meV. Valleys with a barrier of under 15 meV between them count as one.", "BoltzTraP2 interpolated the bands from 713 k-points that symmetry leaves distinct, and misses further points in and around the overlap by about 8 meV.", "If the real crystal has a gap, even HSE06 may leave it too narrow or closed, since the structure was relaxed without one, which can move the bonds that set it.", "The undoped crystal's own electrons and holes change the coefficient by 10 μV/K or more up to 10²¹ per cm³ at 300 K, up to 10²¹ at 600 K and up to 10²¹ at 900 K, and the second set's often at heavier doping and lower temperature too. Those values, of which some even have their sign reversed, hang on the overlap, and on giving electrons and holes the same relaxation time.", "The undoped values hang on the overlap, and the coefficient above all on the assumption that electrons and holes have the same relaxation time. At 300, 600 and 900 K the two sets disagree even in its sign, so the bands alone don't settle it.", "The values without an axis are for grains of all orientations side by side. It can conduct under 5% as well in the plane of a and b as it does at best, so the coefficient there is of little use, and a few carriers of the other sign can set it.", "No doping that was calculated gives the coefficient the carriers' own sign, so they have no power factor."]}, "run_times": {"this_property": ["r²SCAN+SOC single point with band energies, 11 runs (9 atoms, 588 k-points): from 18 s (bands at 9 k-points) to 45 s (bands at 127 k-points) on 16 vCPUs (AMD EPYC), summing to 6.3 min.", "Gaussian-process model of a hybrid's correction to the bands, 4 runs: 2 to 4 s each on 4 vCPUs (Intel Xeon), summing to 10 s.", "HSE06+SOC single point with band energies, 3 runs (9 atoms, 45 k-points, light settings): from 4.4 min (bands at 12 k-points) to 7.6 min (bands at 18 k-points) on 16 vCPUs (AMD EPYC), summing to 17 min.", "BoltzTraP2, band interpolation and Boltzmann transport (9 atoms, 32 bands, 713 irreducible k-points): 49 s on 4 vCPUs (Intel Xeon).", "BoltzTraP2, band interpolation and search for valleys (9 atoms, 32 bands, 713 irreducible k-points): 33 s on 4 vCPUs (Intel Xeon).", "Together these used 6.3 vCPU-hours."]}}